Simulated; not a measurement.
{"formula": "Lu2SiO5", "space_group": "P2_1/c", "property": "Raman spectrum", "method": {"name": "harmonic modes at Γ, from force constants, Born charges and Raman tensors by perturbation theory in r²SCAN, with Placzek's formula for a powder's areas at 532 nm and 300 K, off resonance", "program": "The DFT code, with our own scripts for the modes, their symmetries and their areas", "known_error": "In our tests on 40 insulators, half of 110 measured Raman lines were met within 1.4%, and nine in ten within 7%; the line of largest area was the one that is measured strongest in 8 of 10 crystals (whose spectra we took from memory), and no efficiency was set against a measured one."}, "notes": ["Strongest means of largest area. Widths aren't calculated, and a narrow line may stand taller.", "Only a few kinds of bond are examined in naming a mode's motion, so it may also stretch others.", "The remaining notes are on the crystal's structure and ground state.", "A real form can lie above another if it is made at high pressure or temperature. DFT can also misrank two forms, as r²SCAN puts rutile above anatase, and hcp Co above bcc.", "The gap in r²SCAN is typically 20 to 30% too narrow, by our tests."], "caution": "Some of these results are doubtful; see the notes after them.", "values": {"lines_allowed_by_symmetry": 48, "strongest_line_cm-1": 868, "strongest_line_percent_of_area": 12, "strongest_line_efficiency_1e-9_per_cm_per_sr": 21, "total_efficiency_1e-9_per_cm_per_sr": 180, "lines": [{"frequency_cm-1": 68, "symmetry": "Ag", "area_percent_of_strongest": 73, "kinetic_energy_and_motion": "Lu 84%"}, {"frequency_cm-1": 75, "symmetry": "Bg", "area_percent_of_strongest": 12, "kinetic_energy_and_motion": "Lu 81%"}, {"frequency_cm-1": 88, "symmetry": "Ag", "area_percent_of_strongest": 6, "kinetic_energy_and_motion": "Lu 97%"}, {"frequency_cm-1": 92, "symmetry": "Bg", "area_percent_of_strongest": 7, "kinetic_energy_and_motion": "Lu 82%"}, {"frequency_cm-1": 97, "symmetry": "Ag", "area_percent_of_strongest": 15, "kinetic_energy_and_motion": "Lu 92%"}, {"frequency_cm-1": 118, "symmetry": "Ag", "area_percent_of_strongest": 4, "kinetic_energy_and_motion": "Lu 98%"}, {"frequency_cm-1": 124, "symmetry": "Bg", "area_percent_of_strongest": 2, "kinetic_energy_and_motion": "Lu 92%"}, {"frequency_cm-1": 133, "symmetry": "Bg", "area_percent_of_strongest": 3, "kinetic_energy_and_motion": "Lu 55%, O 36%"}, {"frequency_cm-1": 140, "symmetry": "Ag", "area_percent_of_strongest": 5, "kinetic_energy_and_motion": "Lu 91%"}, {"frequency_cm-1": 150, "symmetry": "Ag", "area_percent_of_strongest": 25, "kinetic_energy_and_motion": "Lu 73%, O 25%"}, {"frequency_cm-1": 161, "symmetry": "Bg", "area_percent_of_strongest": "<1", "kinetic_energy_and_motion": "Lu 82%"}, {"frequency_cm-1": 178, "symmetry": "Bg", "area_percent_of_strongest": 12, "kinetic_energy_and_motion": "Lu 66%, O 32%"}, {"frequency_cm-1": 195, "symmetry": "Ag", "area_percent_of_strongest": 19, "kinetic_energy_and_motion": "O 73%, Lu 18%; turns SiO₄ groups"}, {"frequency_cm-1": 218, "symmetry": "Bg", "area_percent_of_strongest": 14, "kinetic_energy_and_motion": "O 63%, Lu 32%"}, {"frequency_cm-1": 220, "symmetry": "Ag", "area_percent_of_strongest": 10, "kinetic_energy_and_motion": "O 66%, Lu 20%"}, {"frequency_cm-1": 225, "symmetry": "Bg", "area_percent_of_strongest": 2, "kinetic_energy_and_motion": "O 47%, Lu 41%"}, {"frequency_cm-1": 238, "symmetry": "Bg", "area_percent_of_strongest": 6, "kinetic_energy_and_motion": "O 58%, Lu 32%"}, {"frequency_cm-1": 265, "symmetry": "Ag", "area_percent_of_strongest": 27, "kinetic_energy_and_motion": "O 78%; stretches Lu–O"}, {"frequency_cm-1": 278, "symmetry": "Bg", "area_percent_of_strongest": 7, "kinetic_energy_and_motion": "O 72%, Lu 16%"}, {"frequency_cm-1": 280, "symmetry": "Ag", "area_percent_of_strongest": 11, "kinetic_energy_and_motion": "O 73%, Si 25%; shifts SiO₄ groups"}, {"frequency_cm-1": 294, "symmetry": "Bg", "area_percent_of_strongest": 1, "kinetic_energy_and_motion": "O 89%; turns SiO₄ groups"}, {"frequency_cm-1": 303, "symmetry": "Ag", "area_percent_of_strongest": 29, "kinetic_energy_and_motion": "O 85%; stretches Lu–O"}, {"frequency_cm-1": 304, "symmetry": "Bg", "area_percent_of_strongest": 33, "kinetic_energy_and_motion": "O 76%, Si 17%; stretches Lu–O"}, {"frequency_cm-1": 329, "symmetry": "Ag", "area_percent_of_strongest": 13, "kinetic_energy_and_motion": "O 84%; stretches Lu–O"}, {"frequency_cm-1": 353, "symmetry": "Ag", "area_percent_of_strongest": 74, "kinetic_energy_and_motion": "O 91%"}, {"frequency_cm-1": 375, "symmetry": "Bg", "area_percent_of_strongest": 23, "kinetic_energy_and_motion": "O 89%; stretches Lu–O"}, {"frequency_cm-1": 391, "symmetry": "Ag", "area_percent_of_strongest": 24, "kinetic_energy_and_motion": "O 92%; stretches Lu–O"}, {"frequency_cm-1": 395, "symmetry": "Bg", "area_percent_of_strongest": 21, "kinetic_energy_and_motion": "O 98%; stretches Lu–O"}, {"frequency_cm-1": 424, "symmetry": "Ag", "area_percent_of_strongest": 34, "kinetic_energy_and_motion": "O 96%; bends SiO₄ groups"}, {"frequency_cm-1": 452, "symmetry": "Bg", "area_percent_of_strongest": 5, "kinetic_energy_and_motion": "O 97%; bends SiO₄ groups"}, {"frequency_cm-1": 458, "symmetry": "Ag", "area_percent_of_strongest": 15, "kinetic_energy_and_motion": "O 77%, Si 22%; bends SiO₄ groups"}, {"frequency_cm-1": 470, "symmetry": "Ag", "area_percent_of_strongest": 17, "kinetic_energy_and_motion": "O 94%; stretches Lu–O"}, {"frequency_cm-1": 484, "symmetry": "Bg", "area_percent_of_strongest": 9, "kinetic_energy_and_motion": "O 93%; stretches Lu–O"}, {"frequency_cm-1": 509, "symmetry": "Bg", "area_percent_of_strongest": 10, "kinetic_energy_and_motion": "O 78%, Si 20%; bends SiO₄ groups"}, {"frequency_cm-1": 536, "symmetry": "Bg", "area_percent_of_strongest": 1, "kinetic_energy_and_motion": "O 73%, Si 26%; bends SiO₄ groups"}, {"frequency_cm-1": 541, "symmetry": "Ag", "area_percent_of_strongest": 21, "kinetic_energy_and_motion": "O 89%; stretches Lu–O"}, {"frequency_cm-1": 554, "symmetry": "Ag", "area_percent_of_strongest": 6, "kinetic_energy_and_motion": "O 81%, Si 18%; bends SiO₄ groups"}, {"frequency_cm-1": 565, "symmetry": "Bg", "area_percent_of_strongest": 4, "kinetic_energy_and_motion": "O 77%, Si 22%; bends SiO₄ groups"}, {"frequency_cm-1": 577, "symmetry": "Ag", "area_percent_of_strongest": 17, "kinetic_energy_and_motion": "O 85%, Si 15%; bends SiO₄ groups"}, {"frequency_cm-1": 608, "symmetry": "Bg", "area_percent_of_strongest": 6, "kinetic_energy_and_motion": "O 90%; stretches Lu–O"}, {"frequency_cm-1": 833, "symmetry": "Ag", "area_percent_of_strongest": 10, "kinetic_energy_and_motion": "O 67%, Si 32%; stretches Si–O antisymmetrically"}, {"frequency_cm-1": 834, "symmetry": "Bg", "area_percent_of_strongest": 5, "kinetic_energy_and_motion": "O 68%, Si 32%; stretches Si–O antisymmetrically"}, {"frequency_cm-1": 868, "symmetry": "Ag", "area_percent_of_strongest": 100, "kinetic_energy_and_motion": "O 88%; stretches Si–O"}, {"frequency_cm-1": 872, "symmetry": "Bg", "area_percent_of_strongest": 1, "kinetic_energy_and_motion": "O 88%; stretches Si–O"}, {"frequency_cm-1": 916, "symmetry": "Bg", "area_percent_of_strongest": 10, "kinetic_energy_and_motion": "O 69%, Si 31%; stretches Si–O antisymmetrically"}, {"frequency_cm-1": 965, "symmetry": "Ag", "area_percent_of_strongest": 61, "kinetic_energy_and_motion": "O 69%, Si 31%; stretches Si–O antisymmetrically"}, {"frequency_cm-1": 978, "symmetry": "Ag", "area_percent_of_strongest": 28, "kinetic_energy_and_motion": "O 57%, Si 43%; stretches Si–O antisymmetrically"}, {"frequency_cm-1": 1012, "symmetry": "Bg", "area_percent_of_strongest": 3, "kinetic_energy_and_motion": "O 59%, Si 40%; stretches Si–O antisymmetrically"}], "optical_modes_by_where_symmetry_allows_them": {"Raman": "24Ag + 24Bg", "infrared": "23Au + 22Bu"}, "mean_electronic_permittivity": 3.5}, "structure": {"cell": {"a": 9.044, "b": 6.636, "c": 6.609, "beta": 101.55}, "sites": [["Lu", "4e", 0.0328, 0.1187, 0.2296], ["Lu", "4e", 0.3557, 0.141, 0.0082], ["Si", "4e", 0.2978, 0.5966, 0.0002], ["O", "4e", 0.1081, 0.1216, 0.925], ["O", "4e", 0.1152, 0.6455, 0.9769], ["O", "4e", 0.2884, 0.0599, 0.3023], ["O", "4e", 0.3565, 0.0632, 0.6842], ["O", "4e", 0.3993, 0.704, 0.5031]], "relaxed_in": "r²SCAN", "starting_structure": "a measured one from the Crystallography Open Database"}, "ground_state": {"method": "r²SCAN", "program": "dft", "energy_above_hull_meV_per_atom": 19, "magnetic_order": "none"}, "notes_on_the_results": {"notes": ["The line at 353 cm⁻¹ is 74% as strong as the strongest, so the calculation's error could make them change places.", "In the vibration at 868 cm⁻¹, with the largest move of an atom taken as 0.1 Å, the first-order changes of length include −0.02 to +0.13 Å for Si–O (1.61 to 1.66 Å long, and changing most at 1.66) and −0.08 to +0.01 Å for Lu–O (2.17 to 2.57 Å long, and changing most at 2.22).", "For the three strongest lines, the sites with at least 15% of the kinetic energy are: O2 (39%), O3 (27%) and O5 (19%) in the Ag line at 868 cm⁻¹; O3 (36%), O1 (20%) and O5 (17%) in the Ag line at 353 cm⁻¹; Lu2 (77%) in the Ag line at 68 cm⁻¹. An element's sites are numbered in the structure's order.", "A separate calculation of its harmonic spectrum, by frozen waves, found no imaginary mode at its own wavevectors.", "The remaining notes are on the crystal's structure and ground state.", "The crystal lies 19 meV per atom above another structure of this formula, a measured one (COD 2300211) in space group C2/c."]}, "run_times": {"this_property": ["r²SCAN DFPT Γ-point phonons, permittivity and Born charges with their ground state (32 atoms, 24 k-points, further k-points of its own for the field's response): 2.2 min on 16 vCPUs (AMD EPYC).", "r²SCAN DFPT Raman tensors and χ⁽²⁾ with their ground state (32 atoms, 18 k-points, 48-point k-mesh for the density and further k-points of its own for the field's response): 2.0 min on 16 vCPUs (AMD EPYC).", "Together these used 67 vCPU-minutes."]}}